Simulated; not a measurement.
{"formula": "ScGa7N8", "space_group": "Cm", "property": "point defect", "of": {"defect": "Zr on Sc's site"}, "method": {"name": "HSE06 supercell at one k-point, with the atoms relaxed from where r²SCAN left them after a search in PBEsol, and corrected for its size, with r²SCAN's changes of energy in a larger supercell of 128 atoms", "program": "VASP 6.6.1, with our DFT code for the band gap and the permittivities, and pydefect 0.10.1 for the correction", "known_error": "Twenty donors' levels were 0.13 eV from measured ones on average, but the eight deeper than 0.1 eV were 0.3 off and the worst 1.2; those tests had no larger supercell and no relaxation in the hybrid."}, "notes": ["Charges from +1 to −1 were calculated, in a supercell of 64 atoms whose images lie 10.0 Å apart. There, at one mean-value k-point, away from Γ, VASP relaxed ten defect structures with PBEsol, and then, with r²SCAN, the best at each charge that the defect held. A relaxation stops, often at its first step in the second functional, once it is predicted to gain under 4 meV more in the first or 8 meV in the second, and that gain is counted. One that runs out of steps may have up to 50 meV left. The size correction (after Kumagai and Oba) uses a static permittivity of 10.1 to 11.2 by axis.", "Only the nearest neighbours are listed, so longer bonds may be left out.", "The remaining notes are on the crystal's structure and ground state.", "The gap in r²SCAN is typically 20 to 30% too narrow, by our tests."], "caution": "Some of these results are doubtful; see the notes after them.", "values": {"host_band_gap_eV": 3.38, "stable_charges": [1, 0], "transition_levels": [{"charges": "+1/0", "above_valence_band_eV": 3.36, "below_conduction_band_eV": 0.03, "kind": "shallow donor"}]}, "structure": {"cell": {"a": 10.434, "b": 6.445, "c": 7.64, "beta": 133}, "sites": [["Sc", "2a", 0, 0, 0], ["Ga", "2a", 0.0884, 0, 0.6671], ["Ga", "2a", 0.504, 0, 0.0043], ["Ga", "2a", 0.5812, 0, 0.6645], ["Ga", "4b", 0.2518, 0.2526, 0.5012], ["Ga", "4b", 0.338, 0.248, 0.1709], ["N", "2a", 0.1984, 0, 0.9997], ["N", "2a", 0.2771, 0, 0.6679], ["N", "2a", 0.6937, 0, 0.0023], ["N", "2a", 0.7623, 0, 0.6538], ["N", "4b", 0.027, 0.2599, 0.1763], ["N", "4b", 0.4406, 0.2518, 0.5021]], "relaxed_in": "r²SCAN", "starting_structure": "an ordered model of a disordered alloy, made by putting other elements into a structure from the Materials Project or the Crystallography Open Database and relaxing it with the learned potential PET-OMat"}, "ground_state": {"method": "r²SCAN", "program": "our DFT code", "energy_above_hull_meV_per_atom": 71, "magnetic_order": "none"}, "notes_on_the_results": {"notes": ["VASP then relaxed the perfect cell and two of the defect's structures in HSE06, on the same lattice. The perfect cell's atoms moved by up to 0.01 Å, which gained 0.00 eV, and the defect's structures were given the same moves beforehand. The valence-band top is the perfect cell's highest level, moved by r²SCAN's step from its k-point to the true top, and the gap of 3.4 eV is HSE06's by our DFT code.", "With r²SCAN, VASP also relaxed the states that are stable or nearly so in a larger supercell, of 128 atoms whose images lie 12.3 Å apart, and corrected them likewise. That changed their energies by 0.00 eV at +1. HSE06 wasn't run in that cell, and its energies at those charges are given the same changes.", "As the Fermi level rises through the gap, the defect's charge goes from +1 to 0. (+1/0) is shallow: no deeper state of its electron was found, and a hydrogen-like model with a calculated band mass of 0.21 free-electron masses binds it by roughly 0.026 eV. No negative state was found to be stable in the gap.", "Counting from the valence-band top, the study from r²SCAN's energies, in the same gap, has (+1/0) shallow, about 0.026 eV from the conduction-band bottom by a hydrogen-like model.", "At a charge of +1, it has 4 N at 2.04 Å, where Sc had 4 N at 2.04 to 2.07 Å.", "In HSE06 some of the charge is in a band at a charge of 0, so that state is left out.", "The defect's own relaxation in HSE06 gained 0.01 eV at +1.", "Where Zr has a partly filled d or f shell, its levels are less sure, since its starting structures and spins are r²SCAN's, and a hybrid too can misplace such a shell. At a charge of −1 the extra electrons spread widely from each of the search's usual starting structures that settled in PBEsol, whose conduction band lies too low. So four distorted starting structures were relaxed again at a k-point where that band lies 0.95 eV higher. None gave a settled structure with those electrons localised in the gap. A DX centre isn't ruled out.", "These further numbers aren't settled. A state at a charge of 0 isn't counted, since some of the charge is in a band. If it is counted, then by HSE06's own states, at +1 and 0, (+1/0) lies 0.65 eV inside the conduction band. The energy of so spread an electron depends on the cell. At its one k-point, the perfect crystal's lowest empty level lies 1.09 eV above the conduction-band bottom, and the electron gains up to 0.17 eV by exchange with itself.", "A shallow level's depth isn't the hybrid's own, since the model takes its mass and permittivity from the study in r²SCAN. HSE06 often makes so wide a gap too narrow, by a few tenths of an eV or, in the widest, by over 2 eV, so levels may lie further from one edge or both than is given, and one just inside the true gap may be missed."]}, "run_times": {"this_property": ["Our DFT code, r²SCAN single point (16 atoms, 45 k-points): 11 s on 4 vCPUs (Intel Xeon 6975P-C).", "Our DFT code, HSE06 single point with band energies (16 atoms, 45 k-points, bands at 5 k-points): 92 s on 16 vCPUs (AMD EPYC).", "Our DFT code, r²SCAN single point with band energies (16 atoms, 100 k-points, bands at 4 k-points): 21 s on 4 vCPUs (AMD EPYC).", "Our DFT code, r²SCAN DFPT Γ-point phonons, permittivity and Born charges with their ground state (16 atoms, 96 k-points, further k-points of its own for the field's response): 2.6 min on 4 vCPUs (AMD EPYC 9R45).", "pydefect, finite-size charge corrections, 12 runs: 2 to 3 s each on 4 vCPUs (AMD EPYC), summing to 27 s.", "Its runs, timed or not, include those on the perfect crystal, and the semilocal search for the defect's structures."]}}